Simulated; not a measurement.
{"formula": "LiCu2AsS4", "space_group": "I-42m", "property": "phonon spectrum", "method": {"name": "harmonic phonons by finite displacements in r²SCAN", "program": "The DFT code for the forces and phonopy 4.13 for the interpolation, with our own scripts for the force constants and sums", "known_error": "In our tests of r²SCAN on insulators without moments, the highest optical frequency at Γ, without any longitudinal shift, was typically 1.3% from the measured one (91 crystals) and the entropy at 298 K 1.2% (62), with nine in ten within about 6 and 4%, but one soft polar mode was 30% too low."}, "notes": ["The force constants are from frozen waves at 4 distinct wavevectors, on a superlattice that is at least 10 Å across.", "The LO–TO splitting is from Born charges and ε∞ found by perturbation theory with r²SCAN.", "The optical frequencies at Γ are without the shift of the longitudinal modes.", "The sums over the modes are given whether or not the crystal survives to each temperature, and leave out anharmonicity and thermal expansion.", "An instability between the calculated wavevectors could be missed, as could a weak one to a uniform strain.", "The Debye temperature is that of a Debye spectrum with the same mean frequency, and can lie far from the usual one, which rests on the sound waves.", "The dispersion's lines are in the reciprocal axes of the conventional cell, and run from Γ up to the wave that doubles the primitive cell. A point with * is interpolated, which is least sure for the lowest branches, and can make a real mode imaginary. At ζ = 0 the longitudinal modes have their shift for that direction.", "Wavevectors q are in the reciprocal axes of the conventional cell.", "The remaining notes are on the crystal's structure and ground state.", "r²SCAN puts Cu's and Ag's filled d levels too high, so such a compound's gap is typically 0.6 to 1.1 eV too narrow, and can close."], "structure": {"cell": {"a": 5.449, "c": 10.134}, "sites": [["Li", "2a", 0, 0, 0], ["Cu", "4d", 0, 0.5, 0.25], ["As", "2b", 0, 0, 0.5], ["S", "8i", 0.2324, 0.2324, 0.3702]], "relaxed_in": "r²SCAN", "starting_structure": "a calculated one from the Alexandria database"}, "values": {"has_imaginary_modes": false, "highest_frequency_cm-1": 394, "optical_frequencies_at_gamma_cm-1": [81, 81, 88, 110, 110, 164, 178, 212, 212, 244, 257, 257, 285, 310, 328, 342, 342, 353, 359, 359, 371], "highest_longitudinal_frequency_at_gamma_cm-1": 384, "frequencies_at_zone_boundary_cm-1": {"q = (1/2, 1/2, 0)": [57, 66, 71, 81, 82, 97, 103, 108, 165, 188, 191, 199, 248, 249, 268, 295, 312, 325, 343, 344, 361, 363, 366, 375], "q = (1/2, 0, 1/2)": [57, 72, 79, 82, 97, 98, 106, 128, 160, 190, 198, 207, 217, 267, 278, 282, 290, 318, 346, 348, 355, 362, 377, 378], "q = (0, 0, 1)": [63, 63, 78, 88, 88, 103, 103, 117, 146, 166, 198, 198, 241, 263, 263, 282, 315, 326, 344, 344, 356, 369, 369, 394]}, "dispersion_cm-1": {"(ζ, 0, 0)": {"ζ = 0": [0, 0, 0, 81, 82, 88, 110, 110, 164, 178, 212, 212, 244, 257, 263, 285, 310, 328, 342, 350, 353, 359, 371, 378], "ζ = 1/4*": [42, 46, 65, 79, 86, 97, 107, 107, 164, 182, 206, 210, 233, 262, 268, 283, 304, 325, 341, 353, 355, 359, 366, 380], "ζ = 1/2*": [65, 72, 78, 79, 96, 97, 103, 129, 160, 190, 199, 204, 217, 268, 279, 281, 291, 317, 345, 350, 362, 362, 368, 381], "ζ = 3/4*": [65, 71, 78, 87, 93, 96, 103, 128, 152, 175, 198, 201, 231, 265, 269, 282, 305, 314, 345, 356, 358, 366, 375, 383], "ζ = 1": [63, 63, 78, 88, 88, 103, 103, 117, 146, 166, 198, 198, 241, 263, 263, 282, 315, 326, 344, 344, 356, 369, 369, 394]}, "(ζ, ζ, 0)": {"ζ = 0": [0, 0, 0, 81, 82, 88, 110, 110, 164, 178, 212, 212, 244, 257, 263, 285, 310, 328, 342, 350, 353, 359, 371, 378], "ζ = 1/8*": [28, 33, 51, 82, 86, 88, 106, 109, 164, 180, 208, 211, 239, 258, 267, 284, 308, 327, 343, 349, 354, 359, 368, 379], "ζ = 1/4*": [47, 61, 81, 86, 87, 91, 99, 107, 164, 188, 200, 202, 236, 258, 275, 277, 308, 326, 344, 351, 356, 361, 364, 379], "ζ = 3/8*": [57, 71, 78, 78, 88, 98, 101, 104, 165, 191, 192, 198, 243, 253, 269, 289, 311, 326, 344, 350, 358, 363, 364, 376], "ζ = 1/2": [57, 66, 71, 81, 82, 97, 103, 108, 165, 188, 191, 199, 248, 249, 268, 295, 312, 325, 343, 344, 361, 363, 366, 375]}, "(0, 0, ζ)": {"ζ = 0": [0, 0, 0, 81, 81, 88, 110, 110, 165, 179, 212, 212, 244, 257, 257, 285, 310, 328, 342, 342, 359, 359, 365, 384], "ζ = 1/4*": [24, 24, 40, 82, 82, 87, 109, 109, 163, 176, 210, 210, 245, 258, 258, 285, 311, 327, 343, 343, 360, 360, 364, 386], "ζ = 1/2*": [45, 45, 77, 84, 84, 84, 107, 107, 157, 172, 205, 205, 245, 260, 260, 283, 313, 325, 343, 343, 361, 364, 364, 390], "ζ = 3/4*": [59, 59, 80, 87, 87, 104, 104, 105, 150, 168, 200, 200, 243, 262, 262, 282, 315, 325, 344, 344, 358, 368, 368, 393], "ζ = 1": [63, 63, 78, 88, 88, 103, 103, 117, 146, 166, 198, 198, 241, 263, 263, 282, 315, 326, 344, 344, 356, 369, 369, 394]}}, "density_of_states": {"bin_width_cm-1": 20, "percent_of_modes": [0, 1, 3, 9, 13, 7, 1, 1, 4, 7, 5, 3, 3, 6, 5, 5, 2, 11, 12, 2]}, "mean_frequency_cm-1": 219, "mean_frequency_by_element_cm-1": {"Li": 315, "Cu": 116, "As": 207, "S": 250}, "debye_temperature_of_the_mean_frequency_K": 421, "widest_gap_cm-1": 13, "branch_groups": [{"branches": 8, "range_cm-1": [0, 133], "kinetic_energy_percent": {"Cu": 56, "S": 27, "As": 15}}, {"branches": 10, "range_cm-1": [146, 328], "kinetic_energy_percent": {"S": 71, "Cu": 15}}, {"branches": 6, "range_cm-1": [341, 394], "kinetic_energy_percent": {"S": 46, "Li": 38, "As": 17}}], "zero_point_energy_meV_per_atom": 40.8, "vibrational_free_energy_meV_per_atom": {"50 K": 40, "100 K": 37, "200 K": 21, "298 K": -4, "600 K": -124, "1000 K": -341}, "vibrational_entropy_J_per_K_mol_atoms": {"50 K": 3.1, "100 K": 9.4, "200 K": 20.7, "298 K": 29.2, "600 K": 45.6, "1000 K": 58.1}, "isochoric_heat_capacity_J_per_K_mol_atoms": {"50 K": 5.9, "100 K": 12.5, "200 K": 19.8, "298 K": 22.3, "600 K": 24.2, "1000 K": 24.7}, "isochoric_specific_heat_at_298_K_J_per_g_K": 0.53, "mean_on_site_force_constant_N_per_m": {"Li": 43, "Cu": 66, "As": 253, "S": 136}, "rms_displacement_along_one_axis_at_298_K_Å": {"Li": 0.147, "Cu": 0.126, "As": 0.088, "S": 0.102}, "rms_displacement_along_one_axis_at_0_K_Å": {"Li": 0.095, "Cu": 0.054, "As": 0.04, "S": 0.053}, "rms_displacement_by_axis_at_298_K_Å": {"Li": {"c": 0.158, "perpendicular to c": 0.141}, "Cu": {"c": 0.125, "perpendicular to c": 0.127}, "As": {"c": 0.084, "perpendicular to c": 0.09}, "S": {"c": 0.105, "perpendicular to c": 0.101}}}, "ground_state": {"method": "r²SCAN", "program": "dft", "energy_above_hull_meV_per_atom": 12, "magnetic_order": "none"}, "notes_on_the_results": {"notes": ["The zone's boundary is listed only where a wave doubles the cell. The softest mode there has 77% of its kinetic energy on Cu and 23% on S, and moves the atoms mostly perpendicular to c. Cu moves furthest."]}, "run_times": {"this_property": ["r²SCAN single point (8 atoms, 8×8×8 k-mesh): 35 s on 4 vCPUs (Intel Xeon).", "r²SCAN single point, 34 runs: from 8 s (8 atoms, 8×8×8 k-mesh) to 79 s (16 atoms, 256 k-points) on 16 vCPUs, summing to 22 min.", "r²SCAN DFPT permittivity and Born charges with their ground state (8 atoms, 147 k-points, 7×7×7 k-mesh for the density and further k-points of its own for the field's response): 22 s on 16 vCPUs (Intel Xeon).", "phonopy, phonon spectrum and thermal properties from given force constants (8 atoms): 2 s on 4 vCPUs (Intel Xeon).", "phonopy, phonon density of states from given force constants (8 atoms): 3 s on 4 vCPUs (Intel Xeon).", "phonopy, phonon dispersion from given force constants (8 atoms): 2 s on 4 vCPUs (Intel Xeon).", "Together these used 6.1 vCPU-hours."]}}